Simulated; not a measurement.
{"formula": "Ca2SiO4", "space_group": "P2_1/c", "property": "vacancy", "of": {"defect": "O vacancy", "site": ["O", "4e", 0.2755, 0.5138, 0.0583], "charge": 0}, "method": {"name": "r²SCAN supercell, relaxed in a fixed cell", "program": "dft", "known_error": "In 25 pure metals the vacancy's energy was 0.3 eV from the measured one on average and up to 1.1 eV off, and O's in twelve oxides 0.8 eV and up to 1.9; no alloy or metallic compound was checked, and of magnetic compounds only two oxides, whose O vacancies were 0.3 and 0.9 eV too high."}, "notes": ["It is in a supercell of 112 atoms that repeats every 11.5 Å.", "In the compound the chemical potential of O is at most its element's, and wherever it is lower, the vacancy costs less by as much.", "Only the neutral defect was calculated, though in a crystal with a gap a charged one may cost less.", "An element's sites are numbered in the order in which the structure lists them.", "The remaining notes are on the crystal's structure and ground state.", "A real form can lie above another if it is made at high pressure or temperature. DFT can also misrank two forms, as r²SCAN puts rutile above anatase, and hcp Co above bcc.", "The gap in r²SCAN is typically 20 to 30% too narrow, by our tests."], "values": {"formation_energy_with_its_atom_put_in_its_element_eV": 5.99, "the_same_with_no_atom_moved_eV": 6.31, "element_as": "O₂ molecules", "change_of_net_moment_muB": 0.0}, "structure": {"cell": {"a": 5.505, "b": 6.738, "c": 10.387, "beta": 117.03}, "sites": [["Ca", "4e", 0.017, 0.0023, 0.2985], ["Ca", "4e", 0.2952, 0.6562, 0.5688], ["Si", "4e", 0.3494, 0.2184, 0.5817], ["O", "4e", 0.1499, 0.1679, 0.1375], ["O", "4e", 0.2752, 0.1704, 0.9271], ["O", "4e", 0.2755, 0.5138, 0.0583], ["O", "4e", 0.3287, 0.7501, 0.3066]], "relaxed_in": "r²SCAN", "starting_structure": "a measured one from the Crystallography Open Database"}, "ground_state": {"method": "r²SCAN", "program": "dft", "energy_above_hull_meV_per_atom": 14, "magnetic_order": "none"}, "notes_on_the_results": {"notes": ["Of the sites that DFT relaxed, the cheapest is O3.", "Relaxing moves the nearest atom, Si, by 0.18 Å inwards.", "The crystal's gap in r²SCAN is 5.64 eV, and the vacancy leaves 2.0 electrons in it, about 2.1 eV above the valence band.", "A learned potential (PET-OMat) gave DFT its first guesses, and found no other low minimum by pushing the atoms around this vacancy. Also relaxed: O4, 0.33 eV higher (its largest move is Si's 0.15 Å and its highest filled level lies about 1.9 eV above the valence band); O1, 0.38 eV higher (its largest move is Si's 0.18 Å and its highest filled level lies about 2.0 eV above the valence band); O2, 0.38 eV higher (its largest move is Si's 0.14 Å and its highest filled level lies about 2.0 eV above the valence band).", "The remaining notes are on the crystal's structure and ground state.", "The crystal lies 14 meV per atom above another structure of this formula, a measured one (COD 9014595) in space group Pnma."]}, "run_times": {"this_property": ["The learned potential PET-OMat, relaxations of a supercell with a vacancy (111 atoms, 4 defect positions): 99 s on 16 vCPUs (Intel Xeon).", "r²SCAN relaxation in a fixed cell, 5 runs (4 k-points): from 34 s (112 atoms, 5 steps) to 51 s (111 atoms, 6 steps) on 16 vCPUs (AMD EPYC), summing to 3.4 min.", "r²SCAN single point, 14 runs: from 12 s (28 atoms, 64 k-points) to 92 s (111 atoms, 16 k-points) on 16 vCPUs (AMD EPYC), summing to 11 min.", "r²SCAN single point (28 atoms, 16 k-points): 12 s on 4 vCPUs (AMD EPYC).", "Together these used 4.2 vCPU-hours.", "Its runs, timed or not, include those on the perfect crystal, but not any shared ones behind its element's energy."]}}